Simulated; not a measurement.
{"formula": "CsCu2ICl2", "space_group": "P2_1/m", "property": "relaxed structure and formation energy", "method": {"name": "r²SCAN+rVV10", "program": "dft", "known_error": "On compounds with a large volume per atom in our tests, it missed measured formation enthalpies by 0.06 eV per atom and volumes by 1.7% on average. Its competing phases and elements may have used any of our builds. Put on one zero, their energies agreed within 0.13 meV per atom in nine of ten, but about one magnetic run in fifty ended in another state."}, "notes": ["A learned potential took the relaxation's first steps, and DFT finished it. No distortion of lower symmetry was looked for, except any that an order of spins or orbitals brings, so the crystal may be unstable against one.", "The values with spin–orbit coupling rest on a further run, with no atom moved. All the others leave it out.", "The hull is built from a list of measured and predicted phases of these elements, in the same method. Most of those were relaxed by a learned potential and then loosely by DFT, which in a few left the potential's cell as it was.", "In our tests the cohesive energies of 22 transition metals missed by 0.4 eV per atom on average, and a compound carries its elements' errors in proportion.", "A label such as Cl1 counts that element's sites, in the structure's order.", "The formation energy is relative to bcc Cs, fcc Cu, solid I₂ and Cl₂ molecules.", "Our list of phases has no other structure of this formula, so none was compared.", "r²SCAN binds monovalent Cu in halides too weakly against divalent Cu and the metal, by 0.3 to 0.5 eV for each Cu atom in our tests against measurement. So it makes the real CuCl, CuBr and CuI unstable, and halides with less Cu too stable.", "r²SCAN+rVV10 puts Cu's and Ag's filled d levels too high, so such a compound's gap is typically 1 to 2 eV too narrow, and can close."], "values": {"formation_energy_eV_per_atom": -1.08, "energy_above_hull_meV_per_atom": 0, "cohesive_energy_eV_per_atom": 3.27, "band_gap_eV": 2.48, "gap_is_direct": true, "least_direct_gap_eV": 2.48, "density_g_per_cm3": 4.61, "volume_Å3_per_atom": 27.5, "magnetic_order": "none", "formation_energy_with_spin_orbit_eV_per_atom": -1.075, "band_gap_with_spin_orbit_eV": 2.44, "least_direct_gap_with_spin_orbit_eV": 2.44, "dimensions_of_bonding": 3, "is_polar": false, "nearest_neighbours_Å": {"Cu–Cl": 2.34, "Cu–I": 2.64, "Cs–Cl": 3.43}, "neighbours": {"Cs": "7 Cl (6 at 3.43 to 3.52 and 1 at 4.01 Å), 3 I (2 at 3.96 and 1 at 4.15 Å) and 4 Cu (2 at 4.12 and 2 at 4.18 Å)", "Cu": "2 Cl at 2.34 and 2.36 Å, 3 Cu (1 at 2.52, 1 at 2.67 and 1 at 2.87 Å) and 2 I at 2.64 and 2.67 Å [CuCl₂I₂ tetrahedron, angles 100 to 123°]", "I": "4 Cu (2 at 2.64 and 2 at 2.67 Å) and 3 Cs (2 at 3.96 and 1 at 4.15 Å)", "Cl1": "2 Cu at 2.36 Å (75° apart) and 3 Cs (2 at 3.43 and 1 at 3.44 Å)", "Cl2": "2 Cu at 2.34 Å (69° apart) and 4 Cs (1 at 3.48, 2 at 3.52 and 1 at 4.01 Å)"}, "lowest_mixture_of_other_formulas": [{"formula": "Cs3Cu3Cl8", "space_group": "C2/c", "share_of_atoms": 0.424, "formation_energy_eV_per_atom": -1.496, "structure_is_by_analogy": true}, {"formula": "Cu4I5", "space_group": "I-4", "share_of_atoms": 0.245, "formation_energy_eV_per_atom": -0.215, "structure_is_from": "OQMD"}, {"formula": "Cs5Cu3I2Cl6", "space_group": "Cmcm", "share_of_atoms": 0.242, "formation_energy_eV_per_atom": -1.599}, {"formula": "Cu", "share_of_atoms": 0.088}], "energy_above_that_mixture_meV_per_atom": -5}, "structure": {"cell": {"a": 7.481, "b": 5.538, "c": 8.487, "beta": 110.19}, "sites": [["Cs", "2e", 0.1654, 0.25, 0.3586], ["Cu", "4f", 0.3878, 0.5088, 0.8501], ["I", "2e", 0.7015, 0.25, 0.9151], ["Cl", "2e", 0.1226, 0.25, 0.7494], ["Cl", "2e", 0.6393, 0.25, 0.3839]], "relaxed_in": "r²SCAN+rVV10", "before_relaxation": {"source": "a calculated one from the Materials Project", "space_group": "P2_1/m", "cell": {"a": 7.647, "b": 5.558, "c": 8.76, "beta": 110.94}, "sites": [["Cs", "2e", 0.1699, 0.25, 0.3636], ["Cu", "4f", 0.3872, 0.5052, 0.8538], ["I", "2e", 0.6984, 0.25, 0.9201], ["Cl", "2e", 0.1242, 0.25, 0.747], ["Cl", "2e", 0.6353, 0.25, 0.3719]]}}, "notes_on_the_results": {"notes": ["Through its 2 I and 2 Cl, Cu shares edges with 3 Cu, and corners with 2 Cu (Cu–I–Cu 90°). That count leaves out Cs.", "No moments survive from a start with parallel spins.", "The band gap is direct, at Γ."]}, "run_times": {"relaxation_and_ground_state": ["r²SCAN+rVV10 single point, 2 runs (12 atoms): 8 s (24 k-points) and 17 s (36 k-points, spin-polarised) on 4 vCPUs (AMD EPYC).", "r²SCAN+rVV10 single point (12 atoms, 120 k-points): 10 s on 16 vCPUs (AMD EPYC).", "r²SCAN+rVV10 relaxation (12 atoms, 36 k-points, 7 steps): 14 s on 16 vCPUs (AMD EPYC).", "r²SCAN+rVV10 single point with band energies (12 atoms, 36 k-points, bands at 75 k-points): 14 s on 16 vCPUs (AMD EPYC).", "r²SCAN+rVV10 single point with band energies (12 atoms, 36 k-points, bands at 5 k-points): 12 s on 4 vCPUs (AMD EPYC).", "r²SCAN+rVV10+SOC single point with band energies (12 atoms, 24 k-points, bands at 11 k-points): 11 s on 16 vCPUs (AMD EPYC).", "Together these used 16 vCPU-minutes."]}}